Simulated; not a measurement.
{"material": "amorphous In₇₀Ge₂₄Zr₆ oxide", "family": "amorphous oxide semiconductors", "design": {"base": "In", "second": "Zr", "second_percent": 6, "third": "Ge", "third_percent": 24, "fourth": null, "fourth_percent": 0}, "nominal_atomic_percent": {"Ge": 9.06, "In": 26.42, "O": 62.26, "Zr": 2.26}, "method": "One cell of this glass, which learned potentials quenched from the melt and DFT then relaxed. One cell's values scatter about the glass's. Springs kept the hot anions from pairing. So fast a quench leaves more disorder than a real glass has, and the composition may really crystallise or unmix. VASP then calculated the cells in r²SCAN+rVV10 at one k-point, without spin. A cell counts as relaxed if no force is over 0.15 eV/Å. A learned potential proposes how the ions follow a strain or a field, and directions in which it slides are pinned. That can leave one cell's modulus a fifth too high. The moduli are Voigt's averages, an upper bound. Neighbours are counted within 1.32 times the cation's usual distance to its three nearest anions, and their means are over the cations. The mean bond length averages each kind of bond's median. The formation energy is from the elements' crystals and molecules, whose runs had their own cutoff and k-meshes, with no correction. The electrons' responses are plain r²SCAN's. ε∞ is from our DFT code, by perturbation theory on a 3×3×3 mesh, with the cells as VASP had relaxed them. The ions' part of κ is VASP's, with Born charges from a finite field at one k-point. The spectrum is VASP's, of independent electrons on a 3×3×3 mesh, with the empty bands raised by HSE06's shift. Tauc's line is fitted where α is 30,000 to 200,000 per cm, and no gap is given where it ends well below the cells' lowest transitions. The index is at 633 nm, from our DFT code's ε∞, with that spectrum's dispersion.", "check_against_measurements": {"summary": "Against measurements on dense films and bulk glasses of oxides and oxynitrides, this method's mean error, and its root-mean-square error in a change, were: density 1% low and 5% (45 cases); Young's modulus 18% low and 21% (29 cases); index 1% high and 3% (34 cases); dielectric constant κ 3% low and 37% (76 cases); Tauc gap 13% low and 23% (31 cases, and 1 with no value). Over amorphous materials of all sorts, they were 1% high and 2% for 50 bond lengths, and 1% high and 13% for 53 coordination numbers. No formation energy or thermal conductivity was compared. Those cases had ε∞ from VASP's finite field at one k-point, so the index and κ with our DFT code's ε∞ haven't been compared with measurements.", "properties": {"density": {"bar": "met", "least_change_taken_as_resolved": "12%"}, "Young's modulus": {"bar": "missed, with an error in a change of 21% (23% among films), against a bar of 11% and 64% for predicting no change", "least_change_taken_as_resolved": "26%"}, "refractive index": {"bar": "missed, with an error in a change of 4.1% among films, against a bar of 3.5% and 19% for predicting no change", "least_change_taken_as_resolved": "7%"}, "dielectric constant κ": {"bar": "missed, with an error in a change of 37% (45% among films), against a bar of 15% and 90% for predicting no change", "least_change_taken_as_resolved": "57%"}, "mean bond length": {"bar": "missed, with an error in a change of 2.7% among films, against a bar of 2% and 22% for predicting no change", "least_change_taken_as_resolved": "4%"}, "mean coordination number": {"bar": "missed, with an error in a change of 13% (15% among films), against a bar of 10% and 69% for predicting no change", "least_change_taken_as_resolved": "17%"}}}, "atoms_in_the_cell": {"Ge": 9, "In": 26, "O": 61, "Zr": 2}, "density_g_per_cm3": 6.123, "youngs_modulus_gpa": 100.221, "mean_coordination": 5.432, "mean_bond_length_angstrom": 2.081, "formation_energy_ev_per_atom": -1.904, "static_dielectric_constant": 14.479, "refractive_index": 2.044, "bulk_modulus_gpa": 100.117, "shear_modulus_gpa": 37.588, "electronic_dielectric_constant": 4.008, "hse06_gap_between_levels_at_gamma_ev": 2.727, "failures": [], "structure_from_the_learned_potential": {"cubic_cell_side_angstrom": 10.928, "positions_angstrom": {"Ge": [[2.829, 1.26, 8.128], [9.435, 5.791, 4.799], [6.062, 1.964, 9.899], [0.789, 1.351, 1.383], [6.949, 4.569, 6.02], [2.684, 6.397, 3.942], [6.675, 3.895, 2.731], [8.578, 9.116, 8.449], [2.021, 6.05, 1.005]], "In": [[6.446, 6.738, 3.467], [0.891, 9.776, 8.962], [2.664, 9.072, 6.249], [7.682, 10.144, 4.769], [9.142, 1.471, 9.855], [9.395, 5.664, 1.558], [9.897, 4.054, 7.268], [6.551, 8.115, 0.036], [7.12, 4.81, 9.614], [1.345, 3.729, 10.13], [4.68, 0.981, 5.108], [3.446, 3.23, 2.177], [5.285, 10.182, 8.192], [6.15, 7.5, 6.572], [3.941, 0.055, 0.205], [9.676, 2.647, 4.024], [4.183, 4.035, 7.636], [7.239, 0.799, 1.976], [10.381, 6.715, 9.751], [4.078, 7.3, 9.334], [4.789, 9.246, 3.315], [1.805, 9.013, 1.072], [10.575, 0.735, 6.613], [7.488, 1.598, 6.944], [1.688, 5.983, 7.237], [2.106, 3.1, 5.064]], "O": [[2.809, 4.666, 6.157], [2.15, 10.336, 10.405], [9.556, 7.666, 8.09], [1.801, 7.073, 2.452], [2.776, 4.52, 0.64], [5.604, 5.523, 6.785], [3.669, 10.083, 4.83], [1.235, 8.041, 7.725], [7.009, 0.803, 8.864], [0.607, 9.911, 5.924], [7.917, 4.667, 7.674], [4.288, 7.049, 3.749], [2.424, 4.719, 3.48], [6.36, 8.467, 4.745], [3.485, 9.853, 1.871], [9.747, 10.476, 8.652], [6.098, 4.61, 4.241], [0.395, 2.211, 2.847], [8.843, 1.035, 5.331], [6.131, 2.966, 6.288], [9.234, 7.666, 1.726], [3.453, 1.978, 6.596], [5.467, 3.503, 9.217], [6.892, 8.724, 8.107], [8.833, 9.396, 6.446], [5.408, 3.404, 1.7], [9.974, 4.856, 3.382], [6.16, 0.051, 6.343], [1.915, 7.226, 5.304], [2.623, 2.913, 8.796], [0.19, 2.693, 5.737], [5.764, 1.021, 0.483], [6.004, 0.193, 3.563], [9.369, 2.124, 7.88], [3.172, 10.447, 7.763], [0.408, 5.546, 0.456], [2.689, 7.333, 0.028], [9.838, 7.493, 4.444], [0.358, 10.559, 1.601], [4.927, 9.198, 10.095], [4.424, 1.052, 9.231], [2.504, 1.698, 1.043], [6.177, 8.244, 2.024], [7.348, 5.398, 2.078], [4.342, 8.182, 7.378], [8.335, 8.898, 10.291], [8.683, 3.997, 5.383], [0.101, 8.536, 10.653], [3.116, 5.619, 8.702], [5.892, 6.453, 9.977], [8.818, 5.61, 10.492], [0.041, 2.199, 10.882], [0.3, 4.955, 8.681], [10.575, 5.802, 6.214], [8.721, 0.4, 0.57], [8.522, 10.222, 2.859], [7.713, 6.241, 5.339], [7.9, 2.627, 2.813], [1.056, 0.867, 8.181], [7.597, 2.857, 10.436], [3.467, 2.14, 3.897]], "Zr": [[10.473, 8.205, 6.173], [9.477, 9.479, 1.161]]}}, "structure_relaxed_by_dft": {"cubic_cell_side_angstrom": 10.916, "positions_angstrom": {"Ge": [[2.873, 1.278, 8.137], [9.407, 5.79, 4.758], [6.055, 1.954, 9.896], [0.797, 1.337, 1.383], [6.942, 4.535, 5.972], [2.645, 6.364, 4.052], [6.654, 3.864, 2.702], [8.57, 9.111, 8.351], [2.0, 6.039, 1.071]], "In": [[6.378, 6.711, 3.445], [0.86, 9.768, 9.0], [2.683, 9.09, 6.276], [7.684, 10.136, 4.764], [9.132, 1.476, 9.826], [9.319, 5.741, 1.525], [9.921, 4.05, 7.227], [6.728, 7.983, 0.158], [7.12, 4.788, 9.565], [1.34, 3.724, 10.14], [4.739, 1.042, 5.142], [3.427, 3.184, 2.167], [5.342, 10.148, 8.213], [6.049, 7.467, 6.502], [3.994, 10.885, 0.213], [9.687, 2.651, 4.007], [4.152, 4.073, 7.64], [7.229, 0.8, 1.982], [10.39, 6.709, 9.703], [4.126, 7.31, 9.413], [4.755, 9.261, 3.361], [1.808, 8.983, 1.129], [10.604, 0.729, 6.603], [7.523, 1.598, 6.934], [1.701, 6.028, 7.283], [2.128, 3.128, 5.072]], "O": [[2.804, 4.765, 6.11], [2.205, 10.212, 10.394], [9.57, 7.655, 8.037], [1.822, 7.084, 2.517], [2.745, 4.506, 0.67], [5.603, 5.469, 6.782], [3.697, 10.132, 4.884], [1.223, 8.059, 7.771], [7.032, 0.804, 8.854], [0.644, 9.9, 5.894], [7.917, 4.583, 7.628], [4.251, 7.039, 4.018], [2.376, 4.713, 3.468], [6.374, 8.465, 4.708], [3.431, 9.909, 1.944], [9.767, 10.479, 8.598], [6.064, 4.593, 4.207], [0.424, 2.199, 2.858], [8.88, 1.036, 5.305], [6.164, 2.898, 6.168], [8.668, 7.698, 1.533], [3.48, 2.053, 6.61], [5.487, 3.482, 9.153], [6.893, 8.679, 7.991], [8.876, 9.402, 6.4], [5.389, 3.341, 1.677], [9.948, 4.892, 3.311], [6.203, 0.044, 6.352], [1.805, 7.272, 5.342], [2.615, 2.937, 8.796], [0.217, 2.708, 5.741], [5.788, 0.988, 0.489], [6.008, 0.209, 3.577], [9.401, 2.128, 7.864], [3.275, 10.478, 7.731], [0.374, 5.585, 0.502], [2.676, 7.309, 0.07], [9.822, 7.497, 4.366], [0.343, 10.539, 1.587], [5.044, 9.163, 10.129], [4.436, 1.058, 9.266], [2.5, 1.676, 0.998], [5.853, 8.096, 1.992], [7.303, 5.37, 2.043], [4.296, 8.132, 7.404], [8.315, 8.982, 10.173], [8.696, 4.001, 5.33], [0.049, 8.491, 10.75], [3.138, 5.644, 8.725], [5.934, 6.427, 10.001], [8.806, 5.629, 10.428], [0.03, 2.193, 10.874], [0.318, 4.954, 8.673], [10.558, 5.804, 6.177], [8.732, 0.404, 0.566], [8.5, 10.182, 2.835], [7.685, 6.222, 5.302], [7.904, 2.617, 2.807], [1.109, 0.841, 8.172], [7.595, 2.852, 10.438], [3.483, 2.147, 3.911]], "Zr": [[10.506, 8.183, 6.11], [9.429, 9.496, 1.099]]}}, "run_times": ["r²SCAN response to a field in our DFT code, 4 runs (98 to 101 atoms): 25 to 28 s each on one H100."]}